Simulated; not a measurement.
{"material": "amorphous Sn₅₃In₃₅Zn₁₂ oxide", "nominal_atomic_percent": {"In": 12.94, "O": 63.03, "Sn": 19.59, "Zn": 4.44}, "how_its_cells_were_made": "The learned potential PET-MAD-S 1.6 cooled 6 melts of about 100 atoms (starting temperature 3400 to 4000 K) at 76 to 230 K/ps, with its pressure corrected to DFT's, to 45% of their starting temperature, and then to 300 K in a few ps. VASP, in r²SCAN+rVV10 without spin, then relaxed each glass's atoms and volume at 0 K. Springs kept the hot anions from pairing. So fast a quench leaves more disorder than a real glass has, and the composition may really crystallise or unmix.", "cell": "Number 6 of 6. One cell's values scatter about the glass's.", "atoms_in_the_cell": {"In": 14, "O": 65, "Sn": 20, "Zn": 4}, "structure": {"method": "A learned potential's quench, last relaxed in r²SCAN+rVV10 by our DFT code.", "cubic_cell_side_angstrom": 10.918, "positions_angstrom": {"In": [[0.72, 2.75, 3.15], [4.23, 2.06, 4.9], [6.99, 0.67, 2.78], [7.25, 6.4, 4.19], [7.5, 2.34, 10.18], [3.96, 1.96, 8.16], [10.12, 0.5, 0.79], [0.63, 1.99, 6.29], [3.08, 3.43, 0.37], [2.82, 4.88, 4.52], [4.15, 6.41, 10.75], [10.87, 7.44, 4.35], [1.99, 7.29, 6.97], [5.75, 8.51, 1.62]], "O": [[6.22, 10.48, 1.18], [3.63, 10.07, 0.83], [4.1, 7.54, 7.67], [0.97, 1.12, 1.9], [6.13, 5.04, 5.4], [2.54, 1.21, 6.72], [3.09, 0.36, 4.13], [7.6, 9.96, 6.75], [10.61, 5.03, 10.89], [3.07, 5.39, 6.69], [2.02, 8.45, 5.05], [7.67, 9.93, 4.01], [3.05, 8.16, 9.86], [10.07, 8.46, 8.47], [10.59, 3.36, 4.92], [10.22, 8.97, 3.08], [0.56, 0.26, 4.99], [9.7, 3.53, 2.5], [6.47, 7.75, 5.75], [6.47, 1.59, 6.87], [8.78, 6.9, 10.83], [3.95, 7.42, 1.64], [1.69, 6.49, 3.18], [6.03, 7.11, 10.73], [2.37, 5.48, 10.8], [4.83, 4.51, 0.73], [7.68, 4.48, 10.59], [9.24, 0.92, 2.88], [0.22, 3.68, 7.61], [0.47, 7.61, 0.41], [3.44, 0.24, 9.26], [8.96, 6.61, 5.48], [8.98, 1.19, 5.51], [10.05, 8.97, 5.76], [2.64, 3.13, 9.29], [5.59, 9.75, 9.6], [9.15, 5.84, 8.21], [4.34, 9.99, 6.46], [4.92, 9.0, 3.6], [8.86, 9.7, 0.5], [1.08, 6.28, 8.5], [8.03, 0.39, 9.36], [9.62, 2.27, 10.77], [5.44, 2.03, 9.73], [4.35, 3.65, 3.49], [10.01, 6.3, 2.34], [7.36, 5.06, 2.5], [6.89, 2.69, 3.79], [8.25, 2.91, 8.24], [1.76, 4.03, 1.97], [6.8, 2.21, 1.25], [4.59, 3.22, 6.63], [3.85, 1.66, 1.27], [10.39, 0.91, 7.85], [7.46, 7.69, 2.5], [0.68, 10.38, 10.49], [1.91, 9.25, 2.37], [1.9, 9.39, 7.57], [0.62, 6.02, 5.73], [8.37, 3.98, 5.83], [6.1, 5.24, 8.06], [4.09, 6.53, 4.56], [5.62, 0.6, 4.39], [2.15, 2.95, 4.73], [7.4, 7.91, 8.52]], "Sn": [[10.44, 6.77, 9.57], [2.72, 0.26, 2.24], [8.25, 0.89, 7.43], [8.95, 4.83, 1.18], [5.88, 3.71, 2.24], [9.98, 4.97, 6.5], [8.59, 8.17, 6.94], [3.2, 7.95, 3.43], [9.2, 8.1, 1.58], [7.29, 6.14, 9.48], [4.91, 0.4, 10.76], [5.0, 6.29, 6.46], [3.99, 9.39, 8.44], [9.61, 10.45, 4.42], [8.79, 2.77, 4.19], [1.03, 5.8, 1.36], [6.64, 3.58, 6.86], [6.02, 9.76, 5.24], [2.31, 10.36, 5.77], [1.94, 9.03, 0.3]], "Zn": [[10.22, 2.67, 9.02], [7.54, 9.5, 9.77], [0.24, 10.14, 8.56], [2.01, 4.6, 8.3]]}}, "density": {"method": "The volume that VASP's r²SCAN+rVV10 gave after the learned potential's quench.", "known_error": "It was 4% from the measured density (root mean square) in 45 oxide glasses and dense films.", "g_per_cm3": 6.74}, "thermal_conductivity": {"method": "Calculated by the harmonic theory of Allen and Feldman, in r²SCAN+rVV10 without spin, by our plane-wave PAW DFT code. That relaxed the cell's atoms again at its volume, to 0.003 eV/Å, and found its force constants by perturbation theory, at 500 eV and Γ. They were interpolated to 4×4×4 wavevectors, with the long-ranged forces of the Born charges. A mode's diffusivity sums its couplings to the others by the heat flux, and we gave that sum's delta function a Gaussian's standard deviation of 1 meV, which is four spacings of the lower half of the modes. The modes have Bose–Einstein statistics, and the structure is frozen at every temperature. Anharmonicity, the long free paths of sound waves, any electrons' heat and a film's interfaces are left out.", "known_error": "It usually reads low, and it failed its check on films. For about 55 bulk oxide glasses at room temperature, it gave a median 0.8 of the measured value, and 0.65 to 1.1 for eight in ten. About a quarter of those were measured as diffusivities, which we multiplied by our own heat capacities. For 19 oxide and nitride films the median was 0.8 too, but that range was 0.5 to 1.6, and it predicted the changes between one laboratory's films no better than assuming none. In–Zn and In–Ga–Zn oxides read 0.45 to 0.75, and no oxide of Hf or Zr could be checked. Other temperatures are nearly unchecked, and the cold values can be much lower still, as Si₃N₄'s was at 100 K.", "at_300_k_w_per_m_k": 0.807, "along_x_y_and_z_at_300_k_w_per_m_k": [0.765, 0.852, 0.805], "by_temperature_w_per_m_k": {"100 K": 0.441, "150 K": 0.585, "200 K": 0.687, "250 K": 0.758, "300 K": 0.807, "400 K": 0.868, "500 K": 0.901, "600 K": 0.92}}, "dielectric_response": {"method": "Perturbation theory in r²SCAN+rVV10 by our DFT code, on a shifted 2×2×2 mesh, with the ions' part from the harmonic modes at Γ. One soft mode can dominate that part in a cell.", "known_error": "These weren't themselves checked against measurements. In 356 oxide cells both constants were a median 2% above those of a method in VASP, whose static constant erred by about 25% against measured oxides. That one was 1.6 to 1.8 times too high for five of nine films with much La or Zr, and only 0.4 to 0.6 of the four highest measured constants, those of Nb₂O₅, SrTa₂O₆, LaLuO₃ and a bismuth borate.", "electronic_dielectric_constant": 4.47, "static_dielectric_constant": 15.5, "mean_born_charges_e": {"In": 3.33, "O": -2.11, "Sn": 4.06, "Zn": 2.27}}, "notes_on_the_results": {"remarks": ["1 of the 6 melts showed Bragg peaks at first, and ended amorphous only when cooled again, faster."]}, "run_times": ["r²SCAN+rVV10 relaxation, perturbation theory with a field and Allen–Feldman sums in our DFT code (103 atoms): 771 s on 16 vCPUs (AMD EPYC)."]}